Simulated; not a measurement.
{"formula": "Zr5O2N5", "space_group": "C2/m", "property": "relaxed structure and formation energy", "method": {"name": "r²SCAN", "program": "dft", "known_error": "On compounds other than oxides and halides in our tests, it missed measured formation enthalpies by 0.06 eV per atom and volumes by 1.6% on average. Its competing phases and elements may have used one too. Put on one zero, their energies agreed within 0.13 meV per atom in nine of ten, but about one magnetic run in fifty ended in another state."}, "notes": ["A learned potential took the relaxation's first steps, and DFT finished it. No distortion of lower symmetry was looked for, except any that an order of spins or orbitals brings, so the crystal may be unstable against one.", "The hull is built from a list of measured and predicted phases of these elements, in the same method. Most of those were relaxed by a learned potential and then loosely by DFT, which in a few left the potential's cell as it was.", "In our tests the cohesive energies of 22 transition metals missed by 0.4 eV per atom on average, and a compound carries its elements' errors in proportion.", "The states at the Fermi level are averaged over about 0.1 eV.", "A label such as Zr1 counts that element's sites, in the structure's order.", "The formation energy is relative to ω-Zr (lower in r²SCAN than its usual form), O₂ molecules and N₂ molecules.", "The relaxed crystal is itself among the listed phases, one from the Materials Project."], "caution": "Some of these results are doubtful; see the notes after them.", "structure": {"cell": {"a": 10.513, "b": 3.095, "c": 9.174, "beta": 105.72}, "sites": [["Zr", "2a", 0, 0, 0], ["Zr", "4i", 0.1126, 0, 0.4232], ["Zr", "4i", 0.2979, 0, 0.1912], ["O", "4i", 0.0456, 0, 0.7878], ["N", "2d", 0, 0.5, 0.5], ["N", "4i", 0.2631, 0, 0.6466], ["N", "4i", 0.3434, 0, 0.9463]], "relaxed_in": "r²SCAN", "before_relaxation": {"source": "a calculated one from the Materials Project", "space_group": "Cm", "cell": {"a": 10.603, "b": 3.115, "c": 9.258, "beta": 105.61}, "sites": [["Zr", "2a", 0, 0, 0], ["Zr", "2a", 0.1083, 0, 0.4227], ["Zr", "2a", 0.2251, 0, 0.847], ["Zr", "2a", 0.4052, 0, 0.6107], ["Zr", "2a", 0.8106, 0, 0.2278], ["O", "2a", 0.0642, 0, 0.6362], ["O", "2a", 0.1554, 0, 0.2109], ["N", "2a", 0.3759, 0, 0.0701], ["N", "2a", 0.4514, 0, 0.367], ["N", "2a", 0.6171, 0, 0.9298], ["N", "2a", 0.7645, 0, 0.4759], ["N", "2a", 0.849, 0, 0.775]]}}, "values": {"formation_energy_eV_per_atom": -2.272, "energy_above_hull_meV_per_atom": 58, "cohesive_energy_eV_per_atom": 7.11, "band_gap_eV": 0.0, "states_at_fermi_level_per_eV_per_atom": 0.09, "unenhanced_sommerfeld_coefficient_mJ_per_K2_per_mol_of_atoms": 0.2, "density_g_per_cm3": 6.45, "volume_Å3_per_atom": 11.97, "magnetic_order": "none", "dimensions_of_bonding": 3, "is_polar": false, "nearest_neighbours_Å": {"Zr–O": 2.13, "Zr–N": 2.18}, "neighbours": {"Zr1": "2 O at 2.13 Å and 4 N at 2.22 Å [ZrO₂N₄ octahedron, angles 82 to 98°]", "Zr2": "5 N (2 at 2.18, 1 at 2.22 and 2 at 2.23 Å) and 1 O at 2.18 Å [ZrN₅O octahedron, angles 86 to 96°]", "Zr3": "2 O at 2.23 Å and 6 N (5 at 2.28 to 2.42 and 1 at 3.05 Å)", "O": "4 Zr (1 at 2.13, 1 at 2.18 and 2 at 2.23 Å)", "N1": "6 Zr (4 at 2.18 and 2 at 3.05 Å)", "N2 and N3": "5 Zr at 2.22 to 2.42 Å"}, "shortest_distances_of_other_pairs_Å": {"Zr–Zr": 3.07}, "lowest_mixture_of_other_formulas": [{"formula": "Zr2ON2", "space_group": "P1", "share_of_atoms": 0.833, "formation_energy_eV_per_atom": -2.404, "structure_is_from": "the Materials Project"}, {"formula": "ZrN", "space_group": "P6_3/mmc", "share_of_atoms": 0.167, "formation_energy_eV_per_atom": -1.953, "structure_is_from": "our own calculations"}], "energy_above_that_mixture_meV_per_atom": 58}, "notes_on_the_results": {"notes": ["The crystal's relaxation began in space group Cm with 12 atoms in the primitive cell, and ended within 0.03 Å of the higher symmetry of space group C2/m.", "The ZrN in the mixture lies 16 meV per atom below a measured form, which is in space group Fm-3m (COD 1538058).", "Learned potentials relaxed some other structures of this formula and put them higher, and DFT didn't calculate them, so one may still be lower. The nearest is in space group Cm, and is estimated to lie about 10 meV per atom higher.", "No lower state came from starting with parallel spins."]}, "run_times": {"relaxation_and_ground_state": ["The learned potential PET-MAD, first guess at the structure, which DFT may not use (12 atoms): 15 s on 4 vCPUs (AMD EPYC).", "r²SCAN single point, 2 runs (12 atoms): 8 s (225 k-points, light settings) and 15 s (80 k-points, spin-polarised) on 4 vCPUs (AMD EPYC).", "r²SCAN single point, 3 runs (12 atoms): from 5 s (225 k-points, spin-polarised, light settings) to 9 s (750 k-points) on 16 vCPUs (AMD EPYC), summing to 21 s.", "r²SCAN relaxation (12 atoms, 288 k-points, 7 steps): 17 s on 16 vCPUs (AMD EPYC).", "r²SCAN single point with band energies (12 atoms, 400 k-points, bands at 434 k-points): 15 s on 16 vCPUs (AMD EPYC).", "Together these used 17 vCPU-minutes."]}}